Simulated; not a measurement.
{"subject": "Si with Sb on 0.781% of the Si sites (3.9×10²⁰ cm⁻³)", "series": ["Dopants on 0.781% of the Si sites of Si (3.9×10²⁰ cm⁻³)", "Sb in Si"], "host": {"name": "Si", "space_group": "Fd-3m", "conventional_vectors_ang": {"a": [5.444, 0.0, 0.0], "b": [0.0, 5.444, 0.0], "c": [0.0, 0.0, 5.444]}, "about": "Its lattice was relaxed beforehand in our DFT code, with r²SCAN.", "conduction_edge_at": "0.83 of the way from Γ to X", "valence_edge_at": "Γ"}, "cell": {"about": "One neutral dopant in a periodic cell with the undoped lattice, so the dopants form an ordered array, all of them substitutional, with no pairs, clusters or compensating defects. It doesn't show whether so much can be dissolved, or how much of it would be active in a real sample. In particular, one neutral dopant can't form a negative DX centre by taking another's electron.", "formula": "Si127Sb", "nearest_dopants_apart_ang": 15.4, "vectors_ang": [[0.0, 10.889, 10.889], [10.889, 0.0, 10.889], [10.889, 10.889, 0.0]]}, "structure": {"method": "r²SCAN in VASP 6.6.1 (our patched build), on a k-mesh of 3×3×3, through Γ, with our own optimiser. PBEsol first relaxed 6 starts with no symmetry in a cell of 64 atoms: the dopant on its site, with its neighbours moved out or in, with a bond broken in either of two ways, and shaken. r²SCAN then relaxed the lowest few there, each with the symmetry that it nearly had, and the best once more with no symmetry and a bond stretched. The lowest, and up to three others that might be lower at this concentration, were then relaxed in this cell. A form with less symmetry is taken only if it's lower by about 0.03 eV. In r²SCAN, a dopant whose valence differs from the replaced atom's began with a moment, and unless one is given lost it, or was lower without it. A hybrid's own relaxation, which wasn't run, might trap a carrier that this leaves free.", "site": "Si site, beside 4 Si", "point_group": "-43m", "keeps_the_site's_symmetry": true, "dopant's_move_ang": 0.0, "bonds_ang": ["Si 2.560", "Si 2.560", "Si 2.560", "Si 2.560"], "the_replaced_atom's_bonds_ang": ["Si 2.357", "Si 2.357", "Si 2.357", "Si 2.357"], "atoms_near_the_dopant_ang": ["Sb 0.000 0.000 0.000", "Si -1.478 1.478 1.478", "Si 1.478 -1.478 1.478", "Si -1.478 -1.478 -1.478", "Si 1.478 1.478 -1.478", "Si 2.755 2.755 0.014", "Si -2.755 -2.755 0.014", "Si 2.755 0.014 2.755", "Si -0.014 -2.755 2.755", "Si -2.755 0.014 -2.755", "Si -0.014 2.755 -2.755", "Si 0.014 2.755 2.755", "Si -2.755 -0.014 2.755", "Si -2.755 2.755 -0.014", "Si 0.014 -2.755 -2.755", "Si 2.755 -0.014 -2.755", "Si 2.755 -2.755 -0.014"]}, "lattice_strain": {"method": "r²SCAN in VASP 6.6.1 (our patched build): the doped cell's stress, less the undoped cell's and corrected for the plane waves' cutoff and the forces left on its atoms, over the host's stiffness. This is the strain that would free the cell, to first order, averaged over the dopant's orientations. It includes the free carriers' own effect. The bands below are at the undoped lattice, and the gap's further change is the undoped host's under this strain, in r²SCAN.", "known_error": "Against measured lattices, for 17 dopants in Si, Ge, diamond, GaAs, GaSb and two oxides, the median error in the strain over the dopants' density was 0.25 Å³, or 9%, with every sign right, which passed our check. In those oxides, Nb's in SrTiO₃ was 1% too large, and Sn's in In₂O₃ 37% too small. It has no layered host.", "mean_linear_strain_percent": 0.122, "linear_strain_over_the_dopants'_density_ang3": 3.16, "gap's_further_change_eV": 0.006}, "bands": {"method": "Each method is a self-consistent run in VASP 6.6.1 (our patched build) on the structure above, with a Gaussian smearing of 0.08 eV and no spin–orbit coupling. Our own script unfolds its orbitals by projecting them on the host's Bloch states. A doped cell's band edge is where most of the weight of the host's edge state has gone, so the dopant's own states may lie in the gap beyond it. Where the dopant splits degenerate states, an edge or valley is the mean of those that fold onto one k-point of the cell. Changes are from the same cell with no dopant, and an edge's own shift is against the mean potential at the cores of the host's atoms beyond the dopant's neighbours. A share on an atom is that of the weight within all the atoms' spheres. Carriers count as free where over half of their orbital (or 35%, if that gives a whole number of them) lies on the host's few states nearest the edge, or nearly all on its nearest dozen, and the edge itself holds some. Two filled orbitals that share one such state evenly count as one. The plane waves reach 330 eV, with the PAW files Sb_GW and Si_GW. The undoped host's Fermi surface for that many carriers comes from fine k-meshes of its primitive cell, in the same method, at 0 K, and gives the rigid bands' values. The unfolded band's shift and slope at 4 pairs of k-points then give the values with the dopant, and those with the same carriers in a uniform background in its place. Those points lie away from the array's Bragg planes, on HSE06's surface for the nearest of 0.5, 1, 2 or 3 carriers in the cell. An ordered array also slows an orbital just by mixing in the host's states that it folds nearby, as a random alloy wouldn't. So the slope is divided by that which the same mixture of up to 14 of the nearest would have in the rigid bands. The Fermi level and the edges keep the array's repulsion between those states, except among nearly level ones, whose mean is taken. The optical mass is ne²/ε₀ωp², with ωp unscreened, so a measured plasma edge lies lower by about √ε∞. It has no enhancement by phonons. None of these functionals has the carriers' dynamical screening, which narrows a real doped crystal's gap, and only the hybrid has part of their exchange. The array folds host states near the conduction edge onto each other, and the dopant's self-consistent potential mixes them. The scattering potential is the root-mean-square matrix element between those that first become nearly level, about 0.04 eV from the edge and 0.58 Å⁻¹ apart, times the cell's volume. Where a second band is nearly level at the same wavevector, the mean includes the element with it too, which may be zero by symmetry. In the Born approximation the rate of scattering between them goes as its square. It isn't a mobility, and says nothing of scattering between other states. It's left out where the dopant mixes them strongly with further levels.", "known_error": "The masses missed our check against measured plasma energies: for 10 pairs of host and dopant, HSE06's median error was 32%, and the meta-GGAs' 19 to 34%. In HSE06, Mo in In₂O₃ got no mass, and counts as a miss. P in Ge was within 1%, Sn in In₂O₃ about 10% too light, C in GaAs 45% too heavy, and Nb in SrTiO₃ 65% too light. Two labs' masses for Al in ZnO themselves differ by a factor of 1.8. The rise of the absorption edge, or of the Fermi level over the valence edge, missed our check: for 10 donors in oxides and GaN, HSE06's was always above the measured one, by a median of 0.24 eV, or 82%, and the meta-GGAs' by 0.23 to 0.29 eV. It had the right order in 39 of the 41 pairs of one lab's samples that differ by over 0.05 eV. The gap's narrowing by carriers missed our check: for Si in β-Ga₂O₃ and Zn in GaAs, HSE06 gave only about 12% of that inferred from measurements, and the meta-GGAs about 5%. In our tests on F in ZnO and Al in Si, a cutoff of 620 eV with finer grids moved the meta-GGAs' change of gap, Fermi level and mass by at most 1%. For Al in 54 atoms of Si, a finer k-mesh moved HSE06's by 3%, 1% and under 1%. The array's shape matters. For 147 dopants in two shapes of cell, scaled to one concentration, r²SCAN's change of gap differed by a median of 0.012 eV (28% of it), and for one in ten by over 0.04 eV, or more than its own size. Between two shapes of cell, for 120 donors and acceptors in r²SCAN, the dopant's effect on the Fermi level differed by a median of 0.006 eV (2% of its depth), and for one in ten by over 0.04 eV (9%). Its effect on the mass differed by under 4% of the mass for nine in ten.", "HSE06, a screened hybrid": {"k_mesh": "2×2×2, through Γ", "spin": "It was run without spin.", "outcome": "Each dopant gives 1 free electron to the host's conduction band, or 3.9×10²⁰ cm⁻³.", "undoped_gap_eV": 1.143, "gap_change_eV": -0.024, "conduction_edge": {"shift_eV": -0.044, "weight_kept_percent": 99, "on_the_dopant_percent": 2.9}, "valence_edge": {"shift_eV": -0.02, "weight_kept_percent": 100, "on_the_dopant_percent": 1.4}, "free_electrons": {"with_the_dopant": {"fermi_level_above_the_conduction_edge_eV": 0.164, "fermi_level_above_the_valence_edge_eV": 1.284, "optical_mass_in_electron_masses": 0.328, "unscreened_plasma_energy_eV": 1.28}, "undoped_in_a_uniform_background": {"gap_change_eV": -0.014, "fermi_level_above_the_conduction_edge_eV": 0.167, "optical_mass_in_electron_masses": 0.328, "unscreened_plasma_energy_eV": 1.28}, "undoped_with_rigid_bands": {"fermi_level_above_the_conduction_edge_eV": 0.166, "optical_mass_in_electron_masses": 0.329, "unscreened_plasma_energy_eV": 1.27, "states_at_the_fermi_level_per_eV_cm3": 4.3e+21}}, "band_at_the_fermi_surface": {"slope_over_the_undoped_band's": 1.0, "at_each_pair_of_k_points": [1.0, 1.0, 1.0, 1.0], "with_only_the_seven_nearest_put_down_to_the_array": 1.0, "with_the_array's_own_slowing": 0.97, "weight_kept_percent": 97, "on_the_dopant_percent": 3.3, "mostly_in_its_shell": "s", "on_the_replaced_atom_when_undoped_percent": 0.8}, "scattering_potential_for_electrons_eV_ang3": 7.0}, "r²SCAN, a meta-GGA": {"k_mesh": "5×5×5, through Γ", "spin": "It was run without spin.", "outcome": "Each dopant gives 1 free electron to the host's conduction band, or 3.9×10²⁰ cm⁻³.", "undoped_gap_eV": 0.779, "gap_change_eV": -0.013, "conduction_edge": {"shift_eV": -0.034, "weight_kept_percent": 99, "on_the_dopant_percent": 2.8}, "valence_edge": {"shift_eV": -0.021, "weight_kept_percent": 100, "on_the_dopant_percent": 1.4}, "free_electrons": {"with_the_dopant": {"fermi_level_above_the_conduction_edge_eV": 0.161, "fermi_level_above_the_valence_edge_eV": 0.927, "optical_mass_in_electron_masses": 0.334, "unscreened_plasma_energy_eV": 1.26}, "undoped_in_a_uniform_background": {"gap_change_eV": -0.004, "fermi_level_above_the_conduction_edge_eV": 0.163, "optical_mass_in_electron_masses": 0.333, "unscreened_plasma_energy_eV": 1.27}, "undoped_with_rigid_bands": {"fermi_level_above_the_conduction_edge_eV": 0.163, "optical_mass_in_electron_masses": 0.333, "unscreened_plasma_energy_eV": 1.27, "states_at_the_fermi_level_per_eV_cm3": 4.4e+21}, "rigid_bands'_change_with_spin_orbit_coupling": {"fermi_level's_depth_eV": 0.0, "optical_mass_percent": 0}}, "band_at_the_fermi_surface": {"slope_over_the_undoped_band's": 1.0, "at_each_pair_of_k_points": [1.0, 1.0, 1.0, 1.0], "with_only_the_seven_nearest_put_down_to_the_array": 0.99, "with_the_array's_own_slowing": 0.97, "weight_kept_percent": 97, "on_the_dopant_percent": 3.2, "mostly_in_its_shell": "s", "on_the_replaced_atom_when_undoped_percent": 0.8}, "scattering_potential_for_electrons_eV_ang3": 7.0}, "TASK, a meta-GGA made for band gaps": {"k_mesh": "5×5×5, through Γ", "spin": "It was run without spin.", "outcome": "Each dopant gives 1 free electron to the host's conduction band, or 3.9×10²⁰ cm⁻³.", "undoped_gap_eV": 1.024, "gap_change_eV": -0.02, "conduction_edge": {"shift_eV": -0.042, "weight_kept_percent": 98, "on_the_dopant_percent": 2.9}, "valence_edge": {"shift_eV": -0.022, "weight_kept_percent": 100, "on_the_dopant_percent": 1.4}, "free_electrons": {"with_the_dopant": {"fermi_level_above_the_conduction_edge_eV": 0.166, "fermi_level_above_the_valence_edge_eV": 1.17, "optical_mass_in_electron_masses": 0.315, "unscreened_plasma_energy_eV": 1.3}, "undoped_in_a_uniform_background": {"gap_change_eV": -0.009, "fermi_level_above_the_conduction_edge_eV": 0.169, "optical_mass_in_electron_masses": 0.313, "unscreened_plasma_energy_eV": 1.31}, "undoped_with_rigid_bands": {"fermi_level_above_the_conduction_edge_eV": 0.168, "optical_mass_in_electron_masses": 0.314, "unscreened_plasma_energy_eV": 1.3, "states_at_the_fermi_level_per_eV_cm3": 4e+21}}, "band_at_the_fermi_surface": {"slope_over_the_undoped_band's": 1.0, "at_each_pair_of_k_points": [1.0, 1.0, 1.0, 1.0], "with_only_the_seven_nearest_put_down_to_the_array": 0.99, "with_the_array's_own_slowing": 0.95, "weight_kept_percent": 96, "on_the_dopant_percent": 3.4, "mostly_in_its_shell": "s", "on_the_replaced_atom_when_undoped_percent": 0.8}, "scattering_potential_for_electrons_eV_ang3": 16.0}, "LAK, a meta-GGA made for gaps and bonding": {"k_mesh": "5×5×5, through Γ", "spin": "It was run without spin.", "outcome": "Each dopant gives 1 free electron to the host's conduction band, or 3.9×10²⁰ cm⁻³.", "undoped_gap_eV": 1.136, "gap_change_eV": -0.015, "conduction_edge": {"shift_eV": -0.036, "weight_kept_percent": 99, "on_the_dopant_percent": 3.0}, "valence_edge": {"shift_eV": -0.021, "weight_kept_percent": 100, "on_the_dopant_percent": 1.3}, "free_electrons": {"with_the_dopant": {"fermi_level_above_the_conduction_edge_eV": 0.156, "fermi_level_above_the_valence_edge_eV": 1.277, "optical_mass_in_electron_masses": 0.338, "unscreened_plasma_energy_eV": 1.26}, "undoped_in_a_uniform_background": {"gap_change_eV": -0.002, "fermi_level_above_the_conduction_edge_eV": 0.158, "optical_mass_in_electron_masses": 0.337, "unscreened_plasma_energy_eV": 1.26}, "undoped_with_rigid_bands": {"fermi_level_above_the_conduction_edge_eV": 0.158, "optical_mass_in_electron_masses": 0.337, "unscreened_plasma_energy_eV": 1.26, "states_at_the_fermi_level_per_eV_cm3": 4.2e+21}}, "band_at_the_fermi_surface": {"slope_over_the_undoped_band's": 1.0, "at_each_pair_of_k_points": [1.0, 0.99, 1.0, 1.0], "with_only_the_seven_nearest_put_down_to_the_array": 0.99, "with_the_array's_own_slowing": 0.96, "weight_kept_percent": 97, "on_the_dopant_percent": 3.5, "mostly_in_its_shell": "s", "on_the_replaced_atom_when_undoped_percent": 0.8}, "scattering_potential_for_electrons_eV_ang3": 8.0}, "agreement": "The methods agree on the number of free carriers. At the undoped lattice the gap narrows in HSE06, r²SCAN, TASK and LAK. Against the rigid bands', the optical mass changes by no more than 8% in HSE06, r²SCAN, TASK and LAK."}, "run_times": ["PBEsol relaxation of a doped cell in VASP, 6 runs (64 atoms): 213 to 375 s each on 8 vCPUs (AMD EPYC, Intel Xeon).", "r²SCAN relaxation of a doped cell in VASP (64 atoms): 493 s on 16 vCPUs (Intel Xeon).", "r²SCAN relaxation of a doped cell in VASP, 2 runs (64 to 128 atoms): 886 to 1,474 s each on 32 vCPUs (AMD EPYC, Intel Xeon).", "r²SCAN bands of the doped cell in VASP (128 atoms): 1,520 s on 32 vCPUs (AMD EPYC).", "r²SCAN stress of the doped cell in VASP (128 atoms): 1,605 s on 32 vCPUs (AMD EPYC).", "r²SCAN stress of the undoped cell in VASP (128 atoms): 2,045 s on 32 vCPUs (AMD EPYC).", "r²SCAN bands of the undoped cell in VASP (128 atoms): 1,838 s on 32 vCPUs (AMD EPYC).", "r²SCAN bands of the undoped cell with carriers in a uniform background in VASP (128 atoms): 1,641 s on 32 vCPUs (AMD EPYC).", "TASK bands of the doped cell in VASP (128 atoms): 1,687 s on 32 vCPUs (AMD EPYC).", "TASK bands of the undoped cell in VASP (128 atoms): 1,522 s on 32 vCPUs (AMD EPYC).", "TASK bands of the undoped cell with carriers in a uniform background in VASP (128 atoms): 1,653 s on 32 vCPUs (AMD EPYC).", "LAK bands of the doped cell in VASP (128 atoms): 1,390 s on 32 vCPUs (AMD EPYC).", "LAK bands of the undoped cell in VASP (128 atoms): 1,537 s on 32 vCPUs (AMD EPYC).", "LAK bands of the undoped cell with carriers in a uniform background in VASP (128 atoms): 2,480 s on 32 vCPUs (AMD EPYC).", "HSE06 bands of the doped cell in VASP (128 atoms): 15,809 s on 32 vCPUs (AMD EPYC).", "HSE06 bands of the undoped cell in VASP (128 atoms): 13,068 s on 32 vCPUs (AMD EPYC).", "HSE06 bands of the undoped cell with carriers in a uniform background in VASP (128 atoms): 12,553 s on 32 vCPUs (Intel Xeon)."]}